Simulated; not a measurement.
{"formula": "K2NaPO4", "space_group": "I-4", "property": "Bader charges", "method": {"name": "r²SCAN, with Bader's analysis of the density", "program": "our DFT code", "known_error": "In our tests on over 100 crystals, our DFT code's and VASP's mean charges of an element differed by 0.01 e in the median, and by about 0.3 e at most, in perchlorates, where our DFT code's match a calculation with all the electrons."}, "notes": ["A Bader charge is not an oxidation state: in a salt it's usually smaller, and in an alloy it also counts how the atoms share the space.", "Our own script averages the atoms' charges, and gives any maximum of the density on a bond between two like atoms of a non-metal or metalloid to those atoms.", "The remaining notes are on the crystal's structure and ground state.", "The gap in r²SCAN is typically 20 to 30% too narrow, by our tests."], "structure": {"cell": {"a": 5.919, "c": 7.05}, "sites": [["K", "2a", 0, 0, 0], ["K", "2c", 0, 0.5, 0.25], ["Na", "2b", 0, 0, 0.5], ["P", "2d", 0, 0.5, 0.75], ["O", "8g", 0.1238, 0.3232, 0.6252]], "relaxed_in": "r²SCAN", "starting_structure": "a calculated one from the Alexandria database"}, "values": {"mean_charges_e": {"K": 0.86, "Na": 0.88, "P": 3.84, "O": -1.61}, "mean_basin_volumes_Å3": {"K": 19.8, "Na": 8.8, "P": 2.9, "O": 18.0}}, "ground_state": {"method": "r²SCAN", "program": "our DFT code", "energy_above_hull_meV_per_atom": 31, "magnetic_order": "none"}, "run_times": {"this_property": ["Our DFT code, r²SCAN single point with Bader charges (8 atoms, 7×7×7 k-mesh): 20 s on 4 vCPUs (Intel Xeon)."]}}